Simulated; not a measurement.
{"formula": "PuPS4", "space_group": "P-1", "property": "magnetic ground state among collinear orders", "method": {"name": "r²SCAN+rVV10", "program": "dft", "known_error": "On compounds of Ce, Yb and the actinides in our tests, it told rightly whether a magnet has a net moment or is an antiferromagnet in 29 of 41, and gave moments to 30 of 43 that have no magnetic order."}, "notes": ["The moments are spins alone, and a site's is that within a sphere whose radius is about 0.4 of its atom's shortest bond.", "A label such as S1 counts that element's sites, in the structure's order.", "The values with spin–orbit coupling rest on a further run, with no atom moved and the spins started along c. All the others leave it out. A small change in an actinide's spin doesn't show that the coupling matters little.", "A partly filled 5f shell has several states in r²SCAN, and a calculation can end in one that is up to 0.1 eV per atom above the lowest, with another gap and another ranking of the magnetic orders.", "The moments on plutonium are the spins alone, without the orbital moment, which opposes the spin and is usually as large or larger. The real moments on plutonium, and their order, may be quite different, or they may vanish. With five 5f electrons plutonium's real moment is about 1 μB at most, and with six it is zero, so a larger spin here doesn't mean a larger real moment.", "r²SCAN puts the filled 5f levels of plutonium too high and the empty ones too low, so the real gap may be much wider than r²SCAN's.", "With spin–orbit coupling a gap in r²SCAN+rVV10 is usually too narrow, so it needn't be nearer the real one than the gap without."], "caution": "Some of these results are doubtful; see the notes after them.", "values": {"magnetic_order": "ferromagnetic", "kind_of_order_is_decided_in_this_method": false, "net_moment_μB_per_formula_unit": 5.0, "magnetisation_T": 0.4, "site_moments_μB": {"Pu": 4.74, "S1": -0.03}, "with_spin_orbit": {"sizes_of_spin_moments_μB": {"Pu": 4.56}, "net_spin_moment_μB_per_formula_unit": 4.85}, "without_it_on_the_same_k_points": {"sizes_of_spin_moments_μB": {"Pu": 4.74}, "net_spin_moment_μB_per_formula_unit": 5.0}, "list_of_orders": [{"order": "parallel spins", "energy_meV_per_magnetic_atom": 0}, {"order": "spins opposed in none of the Pu–Pu pairs at 4.34 Å, none at 4.50 Å, none at 4.54 Å and all at 6.86 Å", "energy_meV_per_magnetic_atom": 0.1}, {"order": "spins opposed in none of the Pu–Pu pairs at 4.34 Å, none at 4.50 Å, all at 4.54 Å and all at 6.86 Å", "energy_meV_per_magnetic_atom": 2.4}, {"order": "spins opposed in none of the Pu–Pu pairs at 4.34 Å, none at 4.50 Å, all at 4.54 Å and none at 6.86 Å", "energy_meV_per_magnetic_atom": 2.4}, {"order": "spins opposed in all of the Pu–Pu pairs at 4.34 Å, none at 4.50 Å, none at 4.54 Å and none at 6.86 Å", "energy_meV_per_magnetic_atom": 3.7}]}, "structure": {"cell": {"a": 6.542, "b": 6.509, "c": 6.857, "alpha": 86.42, "beta": 86.75, "gamma": 84.39}, "sites": [["Pu", "2i", 0.2169, 0.214, 0.0672], ["P", "2i", 0.2951, 0.7576, 0.7876], ["S", "2i", 0.0973, 0.0182, 0.7359], ["S", "2i", 0.1146, 0.5223, 0.7543], ["S", "2i", 0.3669, 0.7595, 0.079], ["S", "2i", 0.4489, 0.2578, 0.3871]], "relaxed_in": "r²SCAN+rVV10", "starting_structure": "a calculated one from the Alexandria database"}, "ground_state": {"method": "r²SCAN+rVV10", "program": "dft", "energy_above_hull_meV_per_atom": 5}, "notes_on_the_results": {"notes": ["By their coarse meshes of k-points, the list's energies can be several meV off.", "The crystal lies 5 meV per atom above another structure of this formula, one built by analogy with a form of LuPS₄, in space group P2_1/c.", "The magnetic order is undecided, since the lowest states are too close to rank with confidence. One of them has opposed spins and no net moment, and the values are for another.", "This is the lowest state found from 22 collinear starts. The list's distances and energies, per Pu, are from rougher runs with fewer k-points, on the structure relaxed from parallel spins. With the full k-points, and relaxed only where that promised a gain, the best other state lies 0.1 meV per Pu higher. In the rougher runs, an opposed order at +2.9 meV per Pu has a gap in r²SCAN+rVV10 that is 0.13 eV wider than parallel spins'. The list leaves out further states, from +2.8 up."]}}